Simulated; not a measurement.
{"material": "amorphous SiO₂/largely crystalline HfO₂ with an oxide layer of 50% Cs and 50% Tl", "family": "dipole layers between amorphous silica and largely crystalline hafnia", "design": {"dopant": "Tl", "codopant": "Cs", "share": 50}, "added_cations_1e14_per_cm2": {"Cs": 3.63, "Tl": 3.63}, "method": "Learned potentials made this structure. NEP89 quenched the two films, and PET-MAD relaxed them, and then, with every mass set to 25 u, melted the middle of the stack at 5000 K, held it at 3200 K for 4.5 ps, cooled it to 1400 K in 9 ps and then to 100 K, and relaxed it. r²SCAN at 500 eV (PAW, Γ point, dipole correction) then relaxed it for up to 12 steps, towards 0.12 eV/Å. Atoms tagged 0 stayed where the potentials put them, and those tagged 2 moved as one body. The undoped stacks' and crystalline oxides' values were calculated beforehand in the DFT code, with the same PAW files. A threshold shift is the vacuum step of a blank, which is the same stack with a layer of HfO₂, less this stack's.", "check_against_measurements": "This method missed its check: for six elements, differences between mean shifts were 0.32 V off, where 0.25 was allowed and predicting no change gives 0.44. That supports a large change's direction, and not its size. The other quantities are unchecked. No measured shift was compared for Cs. No measured shift was compared for Tl.", "limits": "There is no silicon channel, gate metal or fixed charge, and the layer was put at the interface by hand. The potentials have no explicit long-range electrostatics. PET-MAD's energies favour large dipoles more than r²SCAN's do, so it probably exaggerates differences between layers. The slab's free faces can set its gap. The melt's height is fixed by an assumed volume for each oxide, which the added thickness mostly repeats.", "note": "This is one small glass. Its step scatters from glass to glass by 0.6 to 1.2 V, depending on the layer, so only the mean of many is a prediction. A state's shares are as the DFT code divides it among the atoms, and another division would give other shares.", "zero_of_the_shifts": "The blank only adds HfO₂ to HfO₂, which should shift nothing, yet its vacuum step lies 0.26 ± 0.05 V from that of the stack with no layer, for an unknown cause. So the zero of these shifts is unsure by about that much, and those from the blank were mostly more negative than the measured ones.", "threshold_shift_of_all_cells_V": {"mean": -1.722, "standard_error": 0.103, "cells": 122, "mean_from_the_stack_with_no_layer": -1.457}, "r2SCAN": {"vacuum_step_hafnia_less_silica_eV": 0.667, "slab_gap_eV": 3.062, "highest_filled_state_shares": {"Si": 0.0, "O": 0.74, "Hf": 0.03, "Cs": 0.01, "Tl": 0.21}, "lowest_empty_state_shares": {"Si": 0.13, "O": 0.51, "Hf": 0.0, "Cs": 0.0, "Tl": 0.36}, "threshold_shift_V": -2.06, "largest_force_left_eV_per_angstrom": 0.089, "dopants": {"Cs": {"effective_coordination_number": 4.48, "oxygen_bond_angstrom": 3.036, "share_of_its_oxygens_on_Si": 0.35, "share_of_its_oxygens_on_Hf": 0.65}, "Tl": {"effective_coordination_number": 3.34, "oxygen_bond_angstrom": 2.51, "share_of_its_oxygens_on_Si": 0.5, "share_of_its_oxygens_on_Hf": 0.5}}, "Si_O_Si_bridges": 47, "oxygens_on_one_Si": 2, "O_O_bonds": 0}, "structure_from_the_learned_potentials": {"cell_angstrom": [10.5, 10.5, 30.0], "elements": "Si O O O O O O O O O Si Si O Si O O O O O Si O O Si Si Si O O Si O O O O O Si Si Si Si O O O Si O Si O O Si O Si O O O O O O O Si Si O O Si O Si Si O O Si O O O O O Si Hf Hf O Hf Hf O O O Hf O Hf O O O O O O O O O O O Hf Hf O O O O O O O O O O O Hf O O O Hf O Hf Hf O Hf O O Hf O Hf Hf O O Hf O O Hf O O Hf Hf O Hf O O O Hf O Hf O O Hf Cs Tl O Tl Tl O Cs Cs O O Tl Cs", "tags": "010010000000111110100001100110100011110101010110101010110010011000011110111212122212222222211122112221121221121212111212122211122111212111121221111111111111", "positions_angstrom": [[1.001, 0.464, 6.359], [0.701, 7.46, 12.186], [0.733, 9.462, 5.732], [10.414, 1.648, 6.018], [0.158, 10.003, 12.513], [9.079, 9.995, 8.696], [3.467, 5.588, 7.571], [7.79, 6.24, 5.371], [2.524, 7.428, 5.746], [0.857, 7.606, 7.684], [3.625, 1.691, 6.823], [9.263, 5.832, 5.954], [0.91, 2.054, 12.501], [4.145, 9.569, 11.691], [6.216, 1.987, 12.518], [7.646, 4.011, 12.334], [7.276, 6.621, 11.771], [1.061, 4.887, 7.921], [2.664, 9.048, 12.03], [0.24, 6.236, 8.314], [2.949, 3.075, 7.309], [9.174, 3.035, 8.051], [0.988, 7.881, 6.081], [8.103, 5.266, 11.42], [3.279, 4.716, 11.364], [4.939, 6.402, 5.423], [7.831, 2.153, 5.993], [10.283, 1.063, 12.057], [0.268, 6.358, 9.893], [4.55, 7.909, 7.503], [4.953, 1.842, 10.223], [6.599, 3.22, 8.051], [0.977, 0.293, 7.965], [2.572, 4.368, 8.184], [7.64, 2.445, 11.902], [0.046, 10.349, 9.246], [0.511, 6.041, 11.445], [7.403, 8.996, 10.553], [10.41, 6.859, 5.361], [5.34, 8.54, 12.144], [3.802, 6.824, 6.538], [7.765, 2.351, 10.286], [9.294, 2.764, 6.427], [8.035, 4.822, 9.841], [5.089, 1.95, 6.155], [6.393, 7.807, 11.096], [3.025, 4.31, 9.75], [7.906, 3.385, 9.028], [3.775, 3.241, 12.06], [3.947, 0.714, 8.056], [4.158, 0.555, 12.393], [9.305, 6.053, 7.578], [10.218, 0.98, 10.383], [6.349, 5.993, 7.533], [1.686, 4.996, 11.796], [4.761, 1.974, 11.831], [7.565, 9.588, 9.027], [6.233, 4.165, 5.596], [0.825, 9.191, 10.095], [6.339, 5.727, 5.926], [6.504, 0.295, 8.801], [4.981, 0.538, 9.257], [1.076, 8.943, 11.688], [2.498, 0.951, 5.911], [7.126, 8.416, 8.008], [6.422, 2.822, 6.464], [9.533, 4.225, 5.701], [9.616, 5.446, 11.974], [5.649, 7.186, 9.811], [4.206, 5.862, 11.834], [4.39, 9.79, 10.108], [5.906, 7.376, 8.238], [1.786, 2.709, 20.52], [8.73, 3.503, 20.423], [8.769, 8.712, 19.198], [8.802, 7.056, 24.21], [5.374, 8.826, 20.41], [1.798, 8.311, 22.626], [4.673, 8.754, 18.518], [1.802, 0.336, 22.82], [3.551, 9.723, 23.11], [5.301, 8.311, 22.628], [4.917, 5.428, 19.963], [0.054, 5.907, 24.634], [3.551, 3.1, 24.581], [8.801, 5.584, 22.824], [0.051, 8.346, 24.582], [5.3, 3.06, 22.624], [7.047, 3.099, 24.58], [7.05, 8.349, 24.585], [3.552, 0.66, 24.634], [3.55, 1.744, 20.54], [3.551, 4.355, 21.013], [9.248, 0.639, 18.21], [3.551, 4.472, 23.109], [0.051, 9.721, 23.112], [5.3, 3.511, 19.072], [1.559, 3.802, 18.85], [0.052, 3.098, 24.579], [7.05, 0.659, 24.639], [1.802, 3.061, 22.624], [7.245, 9.488, 21.047], [0.147, 4.309, 21.002], [3.552, 5.909, 24.637], [4.114, 0.793, 17.211], [8.8, 8.311, 22.628], [5.303, 0.335, 22.82], [0.135, 2.062, 18.021], [6.371, 6.998, 20.304], [5.3, 5.586, 22.821], [1.3, 6.448, 17.837], [7.051, 9.722, 23.114], [2.098, 9.045, 18.688], [1.803, 7.056, 24.208], [5.549, 2.279, 20.57], [9.454, 3.688, 18.456], [8.974, 0.133, 20.106], [8.8, 0.335, 22.825], [3.506, 7.902, 15.984], [5.302, 1.806, 24.208], [3.404, 7.024, 20.16], [8.801, 1.807, 24.209], [5.301, 7.056, 24.21], [7.05, 5.91, 24.634], [5.448, 0.364, 19.755], [3.494, 0.207, 18.951], [7.604, 1.781, 20.282], [0.052, 0.659, 24.635], [1.802, 1.808, 24.208], [4.421, 5.795, 18.075], [0.107, 9.672, 21.01], [1.755, 8.285, 20.523], [7.05, 4.472, 23.109], [3.491, 9.532, 21.0], [0.052, 4.472, 23.109], [10.244, 1.892, 20.412], [6.854, 4.212, 21.025], [0.207, 7.006, 20.448], [8.474, 7.427, 20.558], [1.804, 5.586, 22.818], [0.241, 5.392, 19.165], [3.547, 8.35, 24.58], [8.8, 3.061, 22.626], [3.171, 7.358, 17.842], [2.337, 0.404, 14.916], [2.07, 1.945, 10.299], [1.743, 1.249, 18.927], [4.742, 6.453, 14.375], [5.495, 9.439, 16.389], [8.728, 5.645, 19.675], [0.445, 4.242, 14.614], [10.076, 8.782, 16.718], [0.435, 2.029, 16.162], [8.779, 1.5, 12.549], [3.518, 3.532, 17.185], [7.011, 2.286, 16.91]]}, "structure_after_r2SCAN": {"cell_angstrom": [10.5, 10.5, 30.0], "elements": "Si O O O O O O O O O Si Si O Si O O O O O Si O O Si Si Si O O Si O O O O O Si Si Si Si O O O Si O Si O O Si O Si O O O O O O O Si Si O O Si O Si Si O O Si O O O O O Si Hf Hf O Hf Hf O O O Hf O Hf O O O O O O O O O O O Hf Hf O O O O O O O O O O O Hf O O O Hf O Hf Hf O Hf O O Hf O Hf Hf O O Hf O O Hf O O Hf Hf O Hf O O O Hf O Hf O O Hf Cs Tl O Tl Tl O Cs Cs O O Tl Cs", "tags": "010010000000111110100001100110100011110101010110101010110010011000011110111212122212222222211122112221121221121212111212122211122111212111121221111111111111", "positions_angstrom": [[1.001, 0.464, 6.359], [0.656, 7.464, 12.167], [0.733, 9.462, 5.732], [10.414, 1.648, 6.018], [0.153, 10.008, 12.474], [9.079, 9.995, 8.696], [3.467, 5.588, 7.571], [7.79, 6.24, 5.371], [2.524, 7.428, 5.746], [0.857, 7.606, 7.684], [3.625, 1.691, 6.823], [9.263, 5.832, 5.954], [0.902, 2.073, 12.454], [4.145, 9.539, 11.677], [6.208, 1.962, 12.499], [7.62, 4.002, 12.311], [7.323, 6.626, 11.749], [1.061, 4.887, 7.921], [2.656, 9.012, 11.967], [0.24, 6.236, 8.314], [2.949, 3.075, 7.309], [9.174, 3.035, 8.051], [0.988, 7.881, 6.081], [8.114, 5.252, 11.416], [3.31, 4.706, 11.356], [4.939, 6.402, 5.423], [7.831, 2.153, 5.993], [10.276, 1.066, 12.046], [0.268, 6.35, 9.89], [4.55, 7.909, 7.503], [4.943, 1.827, 10.225], [6.599, 3.22, 8.051], [0.977, 0.293, 7.965], [2.572, 4.368, 8.184], [7.629, 2.435, 11.894], [0.042, 10.355, 9.247], [0.516, 6.026, 11.45], [7.403, 8.988, 10.543], [10.41, 6.859, 5.361], [5.345, 8.531, 12.13], [3.802, 6.824, 6.538], [7.76, 2.343, 10.273], [9.294, 2.764, 6.427], [8.045, 4.819, 9.828], [5.089, 1.95, 6.155], [6.397, 7.794, 11.103], [3.02, 4.286, 9.739], [7.906, 3.385, 9.028], [3.755, 3.213, 12.048], [3.947, 0.714, 8.056], [4.14, 0.525, 12.378], [9.305, 6.053, 7.578], [10.202, 0.986, 10.367], [6.349, 5.993, 7.533], [1.726, 5.025, 11.786], [4.744, 1.948, 11.838], [7.565, 9.588, 9.027], [6.233, 4.165, 5.596], [0.814, 9.185, 10.07], [6.339, 5.727, 5.926], [6.504, 0.295, 8.801], [4.978, 0.528, 9.262], [1.064, 8.934, 11.663], [2.498, 0.951, 5.911], [7.126, 8.416, 8.008], [6.422, 2.822, 6.464], [9.533, 4.225, 5.701], [9.636, 5.385, 11.96], [5.662, 7.18, 9.805], [4.301, 5.811, 11.765], [4.395, 9.771, 10.092], [5.906, 7.376, 8.238], [1.689, 2.164, 20.313], [8.619, 2.96, 20.231], [8.661, 8.161, 18.97], [8.699, 6.488, 24.005], [5.298, 8.298, 20.221], [1.695, 7.743, 22.421], [4.556, 8.189, 18.338], [1.698, -0.232, 22.616], [3.448, 9.155, 22.905], [5.197, 7.743, 22.423], [4.798, 4.887, 19.75], [-0.049, 5.339, 24.429], [3.447, 2.532, 24.376], [8.698, 5.016, 22.619], [-0.052, 7.778, 24.378], [5.196, 2.492, 22.42], [6.944, 2.531, 24.375], [6.947, 7.781, 24.38], [3.449, 0.092, 24.429], [3.44, 1.174, 20.339], [3.463, 3.776, 20.802], [9.174, 0.101, 17.981], [3.448, 3.904, 22.904], [-0.052, 9.153, 22.907], [5.154, 2.95, 18.853], [1.454, 3.261, 18.639], [-0.052, 2.53, 24.374], [6.947, 0.091, 24.434], [1.698, 2.493, 22.42], [7.169, 8.934, 20.837], [0.052, 3.754, 20.79], [3.448, 5.341, 24.432], [4.073, 0.203, 17.029], [8.697, 7.743, 22.423], [5.2, -0.233, 22.615], [0.046, 1.55, 17.797], [6.249, 6.455, 20.087], [5.197, 5.018, 22.616], [1.168, 5.875, 17.593], [6.947, 9.154, 22.909], [1.974, 8.492, 18.487], [1.699, 6.488, 24.003], [5.434, 1.738, 20.378], [9.348, 3.153, 18.257], [8.875, -0.405, 19.878], [8.697, -0.233, 22.62], [3.366, 7.345, 15.808], [5.198, 1.238, 24.003], [3.206, 6.403, 19.912], [8.698, 1.239, 24.004], [5.197, 6.488, 24.005], [6.946, 5.342, 24.429], [5.352, -0.187, 19.56], [3.387, -0.354, 18.779], [7.5, 1.24, 20.041], [-0.052, 0.091, 24.43], [1.699, 1.24, 24.003], [4.338, 5.266, 17.841], [-0.008, 9.114, 20.795], [1.62, 7.741, 20.334], [6.946, 3.904, 22.904], [3.386, 8.955, 20.781], [-0.051, 3.904, 22.904], [10.15, 1.34, 20.174], [6.726, 3.647, 20.806], [0.082, 6.463, 20.226], [8.376, 6.894, 20.357], [1.7, 5.018, 22.613], [0.114, 4.838, 18.966], [3.444, 7.782, 24.375], [8.697, 2.493, 22.421], [3.027, 6.796, 17.678], [2.258, -0.05, 14.891], [2.065, 1.934, 10.341], [1.671, 0.726, 18.651], [4.767, 5.919, 14.601], [5.443, 8.91, 16.276], [8.607, 5.093, 19.497], [0.514, 4.072, 14.714], [9.95, 8.229, 16.514], [0.289, 1.628, 15.926], [8.772, 1.493, 12.534], [3.468, 2.98, 17.023], [6.948, 1.75, 16.769]]}, "run_times": ["melt and quench of 2 cells with the learned potential PET-MAD, 64 runs (156 atoms): 1,880 to 4,487 s each on 4 vCPUs (AMD EPYC, Intel Xeon).", "r²SCAN relaxation, 124 runs (156 atoms): 123 to 1,184 s each on 16 vCPUs (AMD EPYC, Intel Xeon).", "HSE06 single point, 4 runs (156 atoms): 455 to 1,571 s each on 16 vCPUs (AMD EPYC, Intel Xeon)."]}